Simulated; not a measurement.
{"formula": "Hf6Fe5Ni", "space_group": "Immm", "property": "orbital make-up of the electronic states", "method": {"name": "r²SCAN, with Löwdin's projections of the states", "program": "our DFT code", "known_error": "In our tests on 61 crystals, our DFT code and VASP agreed within 0.05 eV on a centre and 1 point on a share nine times in ten, but another choice of orbitals often changes a share by 10 to 60% of itself, and typically moves a centre by 0.1 eV, or by 0.3 for an early metal's d and 0.7 for a metal's p."}, "notes": ["Our DFT code projects the states on free atoms' orbitals, made orthogonal by Löwdin's method, and our own script averages over energy, so counts and shares are approximate.", "A shell's centre is the mean energy of the middle 80% of its filled states, over all its element's atoms, and its marks are the means around their 10% and 90% points. Its count includes its share of the bonds, so a formally empty shell has one too.", "Energies are from the Fermi level, and states are counted down to −12 eV, or −17 for Hf 5d. A shell may have gaps between its marks, so its centre is a mean and needn't be a level. Weight in a distant band can pull a mark far out, and the centre too.", "Densities of states are of both spins, and are converged to about 5%, except beside narrow peaks and in dips. Those at the Fermi level are averaged over about 0.1 eV, so beside a steep edge they take in its tail.", "The rest of the states lies in shells that aren't named, such as most elements' outer s, or in no orbital, as between the atoms. Most metals' empty p shells aren't projected on, so their neighbours' counts and shares take in part of that weight.", "These states are calculated without spin–orbit coupling, which would split Hf 5d.", "The remaining notes are on the crystal's structure and ground state.", "r²SCAN puts the magnetic metals Cr, Fe and Co too low in energy beside many of their compounds, so one that has been made can seem unstable, most of all where that element is among its competing phases.", "r²SCAN can give a metal moments that are too large, or that the real one lacks, and can choose the wrong order."], "values": {"filled_shells": {"Hf 5d": {"electrons_per_atom": 3.1, "centre_eV": -2.52, "lower_mark_eV": -4.3, "upper_mark_eV": -1.0}, "Fe 3d": {"electrons_per_atom": 6.9, "centre_eV": -1.74, "lower_mark_eV": -3.2, "upper_mark_eV": -0.8}, "Ni 3d": {"electrons_per_atom": 8.7, "centre_eV": -2.7, "lower_mark_eV": -3.7, "upper_mark_eV": -1.5}}, "states_at_the_fermi_level_per_eV_per_atom": 0.41, "mean_states_per_eV_per_atom_in_ranges_from_the_fermi_level": {"−1.5 to 0 eV": 1.24, "−0.3 to 0 eV": 0.36, "0 to 0.3 eV": 0.63, "0 to 1.5 eV": 0.72}, "shares_at_the_fermi_level_percent": {"Hf 5d": 42, "Fe 3d": 32, "Ni 3d": 8, "the rest": 19}, "states_at_the_fermi_level_per_eV_per_atom_of_its_element": {"Hf 5d": 0.34, "Fe 3d": 0.31, "Ni 3d": 0.38}}, "structure": {"cell": {"a": 4.465, "b": 6.249, "c": 13.393}, "sites": [["Hf", "4g", 0, 0.2459, 0], ["Hf", "8l", 0, 0.252, 0.3319], ["Fe", "2b", 0, 0.5, 0.5], ["Fe", "4i", 0, 0, 0.1657], ["Fe", "4j", 0.5, 0, 0.3333], ["Ni", "2c", 0.5, 0.5, 0]], "relaxed_in": "r²SCAN", "starting_structure": "a calculated one from the Alexandria database"}, "ground_state": {"method": "r²SCAN", "program": "our DFT code", "energy_above_hull_meV_per_atom": 67, "magnetic_order": "antiferromagnetic"}, "notes_on_the_results": {"notes": ["Within 1.5 eV of the Fermi level the density of states, per eV and atom and averaged over about 0.1 eV, is highest (2.60) at −1.45 eV. It stays above half of that from −2.73 to −0.88 eV, which reaches beyond those 1.5 eV. Within 1.5 eV of the Fermi level it is lowest (0.34) at −0.10 eV."]}, "run_times": {"this_property": ["Our DFT code, r²SCAN single point with density of states (24 atoms, 144 k-points, 825-point k-mesh for the density of states, spin-polarised): 4.7 min on 16 vCPUs (Intel Xeon)."]}}